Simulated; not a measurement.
{"formula": "TlNi2S2", "space_group": "I4/mmm", "property": "orbital make-up of the electronic states", "method": {"name": "r²SCAN, with Löwdin's projections of the states", "program": "our DFT code", "known_error": "In our tests on 61 crystals, our DFT code and VASP agreed within 0.05 eV on a centre and 1 point on a share nine times in ten, but another choice of orbitals often changes a share by 10 to 60% of itself, and typically moves a centre by 0.1 eV, or by 0.3 for an early metal's d and 0.7 for a metal's p."}, "notes": ["Our DFT code projects the states on free atoms' orbitals, made orthogonal by Löwdin's method, and our own script averages over energy, so counts and shares are approximate.", "A shell's centre is the mean energy of the middle 80% of its filled states, over all its element's atoms, and its marks are the means around their 10% and 90% points. Its count includes its share of the bonds, so a formally empty shell has one too.", "Energies are from the Fermi level, and states are counted down to −12 eV, or −17 for Tl 6s, Tl 6p and S 3p. A shell may have gaps between its marks, so its centre is a mean and needn't be a level. Weight in a distant band can pull a mark far out, and the centre too.", "Densities of states are of both spins, and are converged to about 5%, except beside narrow peaks and in dips. Those at the Fermi level are averaged over about 0.1 eV, so beside a steep edge they take in its tail.", "The rest of the states lies in shells that aren't named, such as most elements' outer s, or in no orbital, as between the atoms. Most metals' empty p shells aren't projected on, so their neighbours' counts and shares take in part of that weight.", "These states are calculated without spin–orbit coupling, which would split Tl 6p.", "The remaining notes are on the crystal's structure and ground state.", "r²SCAN can give a metal moments that are too large, or that the real one lacks, and can choose the wrong order."], "caution": "The crystal's structure or ground state is in some doubt; see the notes after the results.", "structure": {"cell": {"a": 3.671, "c": 13.64}, "sites": [["Tl", "2a", 0, 0, 0], ["Ni", "4d", 0, 0.5, 0.25], ["S", "4e", 0, 0, 0.3484]], "relaxed_in": "r²SCAN", "starting_structure": "a measured one from the Crystallography Open Database"}, "values": {"filled_shells": {"Tl 6s": {"electrons_per_atom": 1.8, "centre_eV": -5.43, "lower_mark_eV": -7.6, "upper_mark_eV": -3.4}, "Tl 6p": {"electrons_per_atom": 1.0, "centre_eV": null, "lower_mark_eV": null, "upper_mark_eV": -0.9}, "Ni 3d": {"electrons_per_atom": 8.7, "centre_eV": -2.45, "lower_mark_eV": -4.8, "upper_mark_eV": -0.9}, "S 3p": {"electrons_per_atom": 4.7, "centre_eV": -4.51, "lower_mark_eV": -6.7, "upper_mark_eV": -0.9}}, "states_at_the_fermi_level_per_eV_per_atom": 0.66, "mean_states_per_eV_per_atom_in_ranges_from_the_fermi_level": {"−1.5 to 0 eV": 0.86, "−0.3 to 0 eV": 0.56, "0 to 0.3 eV": 0.76, "0 to 1.5 eV": 0.41}, "shares_at_the_fermi_level_percent": {"Ni 3d": 54, "S 3p": 37, "Tl 6p": 3, "Tl 6s": 1, "the rest": 5}, "states_at_the_fermi_level_per_eV_per_atom_of_its_element": {"Tl 6s": 0.027, "Tl 6p": 0.11, "Ni 3d": 0.9, "S 3p": 0.61}}, "ground_state": {"method": "r²SCAN", "program": "our DFT code", "energy_above_hull_meV_per_atom": 55, "magnetic_order": "antiferromagnetic", "kind_of_order_is_decided_in_this_method": false}, "notes_on_the_results": {"notes": ["Part of Tl 6p lies far down, among the s bands, which pull its lower mark down to −14.4 eV, and can pull its centre too, which comes out at −5.95 eV, so neither is given as a value.", "Within 1.5 eV of the Fermi level the density of states, per eV and atom and averaged over about 0.1 eV, is highest (1.81) at the lower end of that range. Within 1.5 eV of the Fermi level it is lowest (0.015) at +1.30 eV.", "The remaining notes are on the crystal's structure and ground state.", "Its cell's c ends 7% longer than in the measured structure from which it began, which is beyond the usual error.", "The magnetic order is undecided, since the lowest states are too close to rank with confidence."]}, "run_times": {"this_property": ["Our DFT code, r²SCAN single point with density of states (10 atoms, 300 k-points, 1,620-point k-mesh for the density of states, spin-polarised): 35 s on 16 vCPUs (AMD EPYC)."]}}